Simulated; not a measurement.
{"title": "HF breaking the Si–Si chain bond of (*Si)(*SiH)SiF₂, on Si(110), with one H on each top Si atom (after 1 HF)", "sort": "cleavage of a chain bond", "process": "chemical etching, by neutral molecules or atoms in a vacuum, with no ions, light or solvent", "equation": "(*Si)(*SiH)SiF₂ + HF(g) → (*Si)SiF₃ + *SiH₂", "notation": "A star marks an atom that is bound to the rest of the solid, a dot a dangling bond, and (g) one molecule or atom in the gas.", "surface": "Si(110), with one H on each top Si atom. On the reacting Si atom, F took the place of H. The surface had already been through (*Si)(*SiH)₂SiF + HF(g) → (*Si)(*SiH)SiF₂ + *SiH₂. Each earlier step gave the lowest such product that a search found, whatever its barrier.", "molecules": ["HF, hydrogen fluoride"], "series": [{"series": "A molecule breaks one of a surface atom's bonds (the proton's relay: none; the surface: Si(110), with one H on each top Si atom; the site: 1; the bond: to *SiH (a chain bond); the atom's end groups: F₂; the atom's bonds to the solid: 2; the earlier steps: 1 × HF)", "what_changes": "the etchant", "here": "HF"}, {"series": "A molecule breaks one of a surface atom's bonds (the etchant: HF; the surface: Si(110), with one H on each top Si atom; the site: 1; the bond: to *SiH (a chain bond); the atom's end groups: F₂; the atom's bonds to the solid: 2; the earlier steps: 1 × HF)", "what_changes": "the proton's relay", "here": "none"}, {"series": "A molecule breaks one of a surface atom's bonds (the etchant: HF; the proton's relay: none; the surface: Si(110), with one H on each top Si atom; the site: 1; the atom's end groups: F₂; the atom's bonds to the solid: 2; the earlier steps: 1 × HF; the kind of bond: one to the solid)", "what_changes": "the bond", "here": "to *SiH (a chain bond)"}, {"series": "A molecule breaks one of a surface atom's bonds (the etchant: HF; the proton's relay: none; the atom's end groups: F₂; the atom's bonds to the solid: 2; the earlier steps: 1 × HF; the kind of bond: one to the solid)", "what_changes": "the surface and its site, and where an atom has unlike bonds the one that breaks", "here": "Si(110), with one H on each top Si atom; site 1; (*Si)(*SiH)SiF₂; bond to *SiH (a chain bond)"}, {"series": "A molecule breaks one of a surface atom's bonds (the etchant: HF; the proton's relay: none; the surface: Si(110), with one H on each top Si atom; the site: 1; the atom's end groups at first: F; the kind of bond: one to the solid; the earlier steps' gas: HF)", "what_changes": "the number of earlier steps on that atom, and where an atom has unlike bonds the one that breaks", "here": "1, (*Si)(*SiH)SiF₂, bond to *SiH (a chain bond)"}, {"series": "A molecule breaks one of a surface atom's bonds (the etchant: HX; the proton's relay: none; the surface: Si(110), with one H on each top Si atom; the site: 1; the bond: to *SiH (a chain bond); the atom's end groups: X₂; the atom's bonds to the solid: 2; the earlier steps: 1 × HX)", "what_changes": "the halogen X", "here": "F"}], "method": {"slab": "The slab was cut from the bulk crystal, with 5 atomic layers and an H-capped back. The lowest layer and its H are held. For this record DFT relaxed all but the 24 held atoms of the slab's 86 (Si₆₀H₂₄F₂), in a periodic cell of 11.53 by 10.87 Å at 90° (1.25 nm²) that is 25 Å high. The cell's sides and the held atoms' places were set beforehand, with our DFT code, another plane-wave PAW code.", "dft": "Plane-wave PAW DFT in VASP 6.6.1, with a cutoff of 500 eV, a 2×2 mesh of k-points shifted from Γ by 0.5 and 0.5 of a step, Gaussian smearing of 0.01 eV and a dipole correction. Each gas is one molecule in a box, at the same cutoff. The PAW datasets are VASP's F_GW_new, H_GW and Si, whose projectors are applied in real space on slabs. Structures were converged on r²SCAN+rVV10's own forces, to 0.03 eV/Å unless a doubt says otherwise, by our optimiser, in which a learned potential only chooses the next point. Each energy is then a single point from a fresh start, with its total moment held at a whole number. Where a closed shell on a slab had orbitals that polarise easily, or a narrow gap, a start with opposed moments was tried too, and a triplet if that won, if the gap was narrow or, in r²SCAN+rVV10, if one atom had filled and empty levels close together. A molecule with a small gap was tried at other total moments. Other methods began from r²SCAN+rVV10's moments, and on a slab kept an open shell's total. The lowest state is given, and that search can miss a lower one. The values in HSE06-D3(BJ), rev-vdW-DF2 and RPBE are such single points on r²SCAN+rVV10's structures, and not those methods' own minima or saddles. RPBE has no dispersion term, so can put a state that dispersion binds, as it does a large adsorbed molecule, far too high. Short launches in RPBE start each run, seed its spins, and print the charges of r²SCAN+rVV10's orbitals, which they then hold still. Their energies and forces, of which VASP can warn, aren't used. HSE06's exact exchange is on VASP's coarser grid (PRECFOCK = Fast), which by an estimate puts about 1% of such cases off by 0.02 to 0.05 eV, or over 10% of a small value.", "search": "Paths were searched with the potential PET-MAD (PET-MAD-S 1.6, learned from r²SCAN without spin), with D3(BJ) added. From 1 choice of reacting atoms it relaxed 95 poses with the bonds half made, tried to climb from 1 of them to saddles, and drove the bonds from 10 other starts, and found 5 paths, repeats included. 2 of the lowest paths were then tried in DFT. The record gives one that runs downhill from the gas if there is one, and otherwise the lowest, preferring those without side reactions. Each saddle has a negative curvature in DFT, and was followed down on both sides. A lower path, or another reaction altogether, may exist. Any barrier between the gas and the path's start wasn't searched for in DFT. Beside those counts, a second search from 21 new starts, with another learned potential, offered DFT one further path. The path that is given came from it. The lowest product was also sought by a second search, from new starts.", "clusters": "A value “on a cluster” is the slab's in HSE06-D3(BJ), plus the named method's less HSE06-D3(BJ)'s on H15F3Si6, which is cut from each structure around the reacting atoms, with H on its 10 cut bonds. A gas is its own cluster. Those runs are PySCF's, all-electron and scalar-relativistic (X2C), with density fitting and no counterpoise correction. The functionals are in x2c-TZVPPall with added diffuse functions, and the VV10 and rVV10 terms are evaluated on densities that were converged without them. CCSD(T) is on restricted Hartree–Fock orbitals in x2c-TZVPPall, with a frozen core, and without the empty natural orbitals that MP2 and HSE06 hardly fill. MP2 adds those orbitals and the step to x2c-QZVPPall with diffuse functions, without extrapolating. Whatever the cluster leaves out, such as most of a molecule's binding by dispersion, stays the hybrid's. As a test of the cut, the change from r²SCAN+rVV10 to HSE06-D3(BJ) in the barrier differs by 0.01 eV between cluster and slab, or 1% of that value. In six steps of deposition, ωB97M-V's values on a cluster lay a mean 0.07 eV (6%) from its values on the whole slab in our DFT code, mostly binding more, and 0.19 eV (25%) for one adsorption.", "zero_point_terms": "They are harmonic, from the vibrations of 11 atoms at and around the reacting bonds, with all the others held. DFT's are from central differences of 0.03 Å, which soften the turning of an X–H, so that a free H₂'s or HF's reads up to about 200i cm⁻¹. "}, "known_errors": ["Where 17 saddles from the same search were set against experiments, mostly for small molecules on silicon and metals, r²SCAN+rVV10's energy from the gas was off by 0.38 eV on average (70% of their mean size), and too low in 16. Against seven measured activation energies of eliminations from silanes, halodisilanes and germanes in the gas, r²SCAN+rVV10 with zero-point terms was off by 0.18 eV on average (8%), and missed our mark on the changes between like reactions (0.28 eV off, or about 100% of their mean size). On those molecules ωB97M-V (7%) and CCSD(T) (5%) met our marks. The highest step of one atom's removal didn't predict the measured activation energies of eight whole etches of Si and SiO₂, and missed our mark. Three of those, all by halogens or their atoms, had a stage for which no path to a stable product was found, and the other five were off by 0.8 eV on average (about 80%). These checks, and any counts of repeated searches, are from calculations in our DFT code, another code. The quickest 26 of 28 steps that were searched afresh in both codes had the same sort of outcome, though in one a search found only a part of the path. Their r²SCAN+rVV10 barriers and other energies differed by a mean 0.018 eV (under 2%), and by at most 0.05 eV but for two reaction energies (0.13 and 0.28 eV), whose searches probably found different products. The other 2 weren't compared.", "In a random 44 steps with a whole barrier, a harder search from another seed moved that by a mean 0.04 eV (3%), and lowered no highest saddle by over 0.05 eV, but in two it found only a barrier 0.3 or 0.5 eV (5 or 48%) higher. Of eight with a partial or stray path, it lowered one by 1.05 eV (75% of those barriers' mean). Of 11 with no barrier, it gave a saddle in one. ", "Energies are electronic ones, extrapolated to no smearing, with no zero-point, thermal or entropy terms and no spin–orbit coupling. They hold for this slab and coverage, and the slab's size wasn't varied for this case.", "A surface that earlier steps prepared may not be in its lowest form. ", "An earlier step can leave the site far uphill, by up to 4 eV on diamond and SiC and about 1 eV on H-ended (110) faces of Si and Ge. The next step can relieve that strain, which may then be half or more of its reaction energy."], "reacting_bonds": {"mechanism_searched": "The reacting Si atom gains F, and the Si atom from which it parts gains H.", "site_and_mechanism": "directly", "bonds_to_form": ["Si49–F87", "Si58–H88"], "bonds_to_break": ["F87–H88", "Si49–Si58"]}, "outcome": "One saddle was found on the path.", "values": [{"quantity": "barrier", "definition": "The energy of the saddle less that of the adsorbed complex. The path itself starts 0.15 eV above the latter, and no barrier between those two was calculated.", "eV": {"r²SCAN+rVV10": 1.17, "CCSD(T) on a cluster": 1.6, "HSE06-D3(BJ)": 1.41, "rev-vdW-DF2": 1.19, "RPBE": 1.41, "ωB97M-V on a cluster": 1.47}, "agreement": "The slab's 3 methods with dispersion span 0.24 eV, or 21% of r²SCAN+rVV10's value.", "zero_point_term_to_add_eV": {"r²SCAN+rVV10": -0.11}}, {"quantity": "saddle's energy from the gas", "definition": "The energy of the saddle less that of the reactants apart. It's negative where the saddle lies below the gas's level.", "eV": {"r²SCAN+rVV10": 0.9, "CCSD(T) on a cluster": 1.37, "HSE06-D3(BJ)": 1.16, "rev-vdW-DF2": 0.94, "RPBE": 1.31, "ωB97M-V on a cluster": 1.23}, "agreement": "The slab's 3 methods with dispersion agree on the sign, and span 0.26 eV, or 29% of r²SCAN+rVV10's value. RPBE, without dispersion, has the same sign as r²SCAN+rVV10.", "zero_point_term_to_add_eV": {"r²SCAN+rVV10": -0.05}}, {"quantity": "reverse barrier", "definition": "The energy of the saddle less that of the path's end.", "eV": {"r²SCAN+rVV10": 1.67, "CCSD(T) on a cluster": 2.01, "HSE06-D3(BJ)": 1.72, "rev-vdW-DF2": 1.52, "RPBE": 1.43, "ωB97M-V on a cluster": 1.93}, "agreement": "The slab's 3 methods with dispersion span 0.20 eV, or 12% of r²SCAN+rVV10's value.", "zero_point_term_to_add_eV": {"r²SCAN+rVV10": -0.11}}, {"quantity": "adsorption energy", "definition": "The energy of the adsorbed complex less that of the reactants apart. It's negative where the gas binds, before it reacts. Only places near the reacting sites were searched.", "eV": {"r²SCAN+rVV10": -0.27, "CCSD(T) on a cluster": -0.23, "HSE06-D3(BJ)": -0.25, "rev-vdW-DF2": -0.25, "RPBE": -0.1, "ωB97M-V on a cluster": -0.24}, "agreement": "The slab's 3 methods with dispersion agree on the sign, and span 0.02 eV, or 7% of r²SCAN+rVV10's value. RPBE, without dispersion, has the same sign as r²SCAN+rVV10.", "zero_point_term_to_add_eV": {"r²SCAN+rVV10": 0.06}}, {"quantity": "reaction energy", "definition": "The energy of the path's end less that of the reactants apart. It's negative where the step releases energy. The product is the minimum in which this path ends, and may not be the lowest.", "eV": {"r²SCAN+rVV10": -0.77, "CCSD(T) on a cluster": -0.64, "HSE06-D3(BJ)": -0.56, "rev-vdW-DF2": -0.58, "RPBE": -0.12, "ωB97M-V on a cluster": -0.7}, "agreement": "The slab's 3 methods with dispersion agree on the sign, and span 0.21 eV, or 27% of r²SCAN+rVV10's value. RPBE, without dispersion, has the same sign as r²SCAN+rVV10.", "zero_point_term_to_add_eV": {"r²SCAN+rVV10": 0.06}}, {"quantity": "reaction energy to the lowest product found", "definition": "The same equation's energy, to the lowest product of a separate search over sites and conformers, which a learned potential proposed and DFT relaxed. No path to that product was calculated. This case's series take this value. Its route or site: directly. In it Si49 is bonded to F85, F87, F84 and Si46; Si58 is bonded to H88, H81, Si40 and Si51; F87 is bonded to Si49; H88 is bonded to Si58.", "eV": {"r²SCAN+rVV10": -0.92, "HSE06-D3(BJ)": -0.7, "rev-vdW-DF2": -0.71, "RPBE": -0.17}, "agreement": "The slab's 3 methods with dispersion agree on the sign, and span 0.22 eV, or 24% of r²SCAN+rVV10's value. RPBE, without dispersion, has the same sign as r²SCAN+rVV10."}], "rate_constants": {"about": "log₁₀ of rates in s⁻¹ over one saddle at one site, by harmonic transition-state theory. Each takes its method's energies, and r²SCAN+rVV10's quantum vibrations of the atoms that the zero-point terms cover, with those under 50 cm⁻¹ raised to that. The spread is that of the methods with dispersion. It isn't the whole error, since tunnelling, other paths, anharmonic motion and the other atoms' entropy are left out. None is given where a barrier is too low for the theory, or from a molecule that the method binds by under 3kT. They haven't been checked against measurements, and aren't rates of growth or etching.", "tables": [{"of": "From the gas over the saddle. It's for a free site and an ideal gas at 1 Torr, and holds while adsorbed molecules mostly desorb again. None is given where they would mostly fill the site.", "rates": [{"celsius": 25, "log10_per_second": {"r²SCAN+rVV10": -11.5, "CCSD(T) on a cluster": -19.4, "HSE06-D3(BJ)": -15.9, "rev-vdW-DF2": -12.2, "RPBE": -18.4, "ωB97M-V on a cluster": -17.0}, "spread_in_decades": 7.9}, {"celsius": 250, "log10_per_second": {"r²SCAN+rVV10": -5.5, "CCSD(T) on a cluster": -10.0, "HSE06-D3(BJ)": -8.0, "rev-vdW-DF2": -5.9, "RPBE": -9.4, "ωB97M-V on a cluster": -8.6}, "spread_in_decades": 4.5}, {"celsius": 600, "log10_per_second": {"r²SCAN+rVV10": -2.2, "CCSD(T) on a cluster": -4.9, "HSE06-D3(BJ)": -3.7, "rev-vdW-DF2": -2.4, "RPBE": -4.5, "ωB97M-V on a cluster": -4.1}, "spread_in_decades": 2.7}]}, {"of": "From the adsorbed complex over the saddle. The molecule can desorb instead, so this doesn't rank gases by how readily they react.", "rates": [{"celsius": 25, "log10_per_second": {"r²SCAN+rVV10": -6.5, "CCSD(T) on a cluster": -13.7, "HSE06-D3(BJ)": -10.6, "rev-vdW-DF2": -6.8, "RPBE": null, "ωB97M-V on a cluster": -11.5}, "spread_in_decades": 7.2}, {"celsius": 250, "log10_per_second": {"r²SCAN+rVV10": 1.1, "CCSD(T) on a cluster": -3.0, "HSE06-D3(BJ)": -1.2, "rev-vdW-DF2": 0.9, "RPBE": null, "ωB97M-V on a cluster": -1.7}, "spread_in_decades": 4.1}]}, {"of": "Backwards from the path's end over the saddle.", "rates": [{"celsius": 25, "log10_per_second": {"r²SCAN+rVV10": -13.9, "CCSD(T) on a cluster": -19.5, "HSE06-D3(BJ)": -14.6, "rev-vdW-DF2": -11.3, "RPBE": -9.8, "ωB97M-V on a cluster": -18.2}, "spread_in_decades": 8.2}, {"celsius": 250, "log10_per_second": {"r²SCAN+rVV10": -2.3, "CCSD(T) on a cluster": -5.5, "HSE06-D3(BJ)": -2.8, "rev-vdW-DF2": -0.9, "RPBE": 0.0, "ωB97M-V on a cluster": -4.8}, "spread_in_decades": 4.6}, {"celsius": 600, "log10_per_second": {"r²SCAN+rVV10": 3.9, "CCSD(T) on a cluster": 1.9, "HSE06-D3(BJ)": 3.6, "rev-vdW-DF2": 4.8, "RPBE": 5.3, "ωB97M-V on a cluster": 2.4}, "spread_in_decades": 2.9}]}]}, "states": {"about": "All of these are r²SCAN+rVV10's, unless a key names another method. An atom's number is its place in the cell, and a bonded neighbour is any atom within about 1.3 times the sum of the covalent radii, which at a saddle can be a mere contact. Energies count from the surface before the step, with any arriving gas far away. An imaginary wavenumber is from DFT's curvature along a direction that the optimiser's model gave, so its size is roughly a lower limit. Stiff vibrations are the harmonic ones above 1300 cm⁻¹, of the atoms around the reacting bonds alone. A slab's gap and edges are those of the whole thin slab at its k-points, surface states and underside included, so they aren't the material's own. Those points omit Γ, so they can overstate even the slab's gap, and serve only to compare states. Where a molecule has no bound empty level, its LUMO is a state of its box. The dipole is the whole cell's, and is positive where its positive end is on top. Bader's charges are left out where their basins were doubtful, and on a slab with covalent bonds between like atoms, where their signs can mislead. Hirshfeld's are on another scale, and are usually several times smaller. ", "in_order": [{"state": "the surface before the step", "is": "a minimum", "lengths_Å": {"Si49–Si58": 2.35}, "stiff_vibrations_per_cm": [2155, 2170], "bonded_neighbours_Å": {"Si49": "F85 1.62, F84 1.62, Si58 2.35, Si46 2.38", "Si58": "H81 1.49, Si51 2.35, Si49 2.35, Si40 2.36"}, "hirshfeld_charges_e": {"Si49": 0.3, "Si58": 0.07}, "gap_eV": {"r²SCAN+rVV10": 2.05, "HSE06-D3(BJ)": 2.49}, "band_edges_from_the_vacuum_eV": {"r²SCAN+rVV10": {"highest_filled": -5.5, "lowest_empty": -3.45}, "HSE06-D3(BJ)": {"highest_filled": -5.75, "lowest_empty": -3.26}}, "dipole_e_Å": -0.15}, {"state": "the arriving gas", "is": "a molecule of HF", "lengths_Å": {"F87–H88": 0.92}, "stiff_vibrations_per_cm": [4055], "bonded_neighbours_Å": {"F87": "H88 0.92", "H88": "F87 0.92"}, "hirshfeld_charges_e": {"F87": -0.22, "H88": 0.22}, "homo_lumo_gap_eV": {"r²SCAN+rVV10": 9.72, "HSE06-D3(BJ)": 10.73}}, {"state": "the adsorbed complex", "is": "a minimum off the path, the lowest that was found with the gas whole, which may lie at another site", "energy_eV": -0.27, "lengths_Å": {"F87–H88": 0.93, "H88–F84": 1.75, "F87–F84": 2.68}, "stiff_vibrations_per_cm": [2160, 2179, 3841], "bonded_neighbours_Å": {"F84": "Si49 1.64", "F87": "H88 0.93", "H88": "F87 0.93"}, "hirshfeld_charges_e": {"F84": -0.14, "F87": -0.23, "H88": 0.14}, "gap_eV": {"r²SCAN+rVV10": 2.05, "HSE06-D3(BJ)": 2.49}, "dipole_e_Å": -0.49}, {"state": "the path's start", "is": "a minimum", "energy_eV": -0.12, "lengths_Å": {"Si49–F87": 3.82, "Si58–H88": 2.8, "F87–H88": 0.93, "Si49–Si58": 2.36}}, {"state": "the saddle", "is": "a saddle", "energy_eV": 0.9, "lengths_Å": {"Si49–F87": 1.91, "Si58–H88": 1.83, "F87–H88": 1.14, "Si49–Si58": 2.68}, "angles_deg": {"H88–F87–Si49": 73, "Si58–Si49–F87": 77, "F87–H88–Si58": 162, "Si49–Si58–H88": 46}, "imaginary_wavenumber_per_cm": 850, "stiff_vibrations_per_cm": [1525, 2075, 2176], "bonded_neighbours_Å": {"Si49": "F84 1.61, F85 1.62, F87 1.91, H86 1.79, Si46 2.45, Si58 2.68", "Si58": "H81 1.51, H88 1.83, Si51 2.33, Si40 2.34, Si49 2.68", "F87": "H88 1.14, Si49 1.91", "H88": "F87 1.14, Si58 1.83"}, "hirshfeld_charges_e": {"Si49": 0.34, "Si58": 0.05, "F87": -0.11, "H88": 0.07}, "gap_eV": {"r²SCAN+rVV10": 1.97, "HSE06-D3(BJ)": 2.41}, "dipole_e_Å": -0.2}, {"state": "the path's end", "is": "a minimum", "energy_eV": -0.77, "lengths_Å": {"Si49–F87": 1.62, "Si58–H88": 1.5, "F87–H88": 2.27, "Si49–Si58": 3.14}, "stiff_vibrations_per_cm": [2118, 2182, 2213], "bonded_neighbours_Å": {"Si49": "F85 1.60, F84 1.60, F87 1.62, H86 1.85, H88 1.86, Si46 2.46", "Si58": "H81 1.48, H88 1.50, Si40 2.31, Si51 2.31", "F87": "Si49 1.62", "H88": "Si58 1.50, Si49 1.86"}, "hirshfeld_charges_e": {"Si49": 0.41, "Si58": 0.15, "F87": -0.19, "H88": -0.09}, "gap_eV": {"r²SCAN+rVV10": 2.01, "HSE06-D3(BJ)": 2.45}, "dipole_e_Å": -0.25, "other_bonds_since_the_reactants": "Si49–H88 formed"}]}, "structures": {"about": "Positions in Å of the reacting groups and the atoms that hold them, with the vacuum along +z. The minima and saddles are r²SCAN+rVV10's. The slab is periodic in its plane, so two bonded atoms may be printed a cell apart.", "the path's start": "Si40 7.65 6.77 12.97; Si46 5.81 2.66 13.04; Si49 6.19 3.69 15.15; Si51 9.70 4.12 14.88; Si58 7.76 5.44 14.91; H81 7.82 6.36 16.09; F84 7.16 2.65 15.93; F85 5.00 3.65 16.24; H86 5.03 5.01 14.38; F87 5.87 6.35 17.88; H88 6.57 6.37 17.27", "the saddle": "Si40 7.66 6.78 12.93; Si46 5.83 2.73 13.10; Si49 5.93 3.66 15.36; Si51 9.65 4.07 14.85; Si58 7.81 5.51 14.89; H81 8.17 6.52 15.96; F84 7.04 2.75 16.09; F85 4.58 2.94 15.90; H86 4.95 4.99 14.69; F87 5.81 4.78 16.90; H88 6.55 5.27 16.19", "the path's end": "Si40 7.74 6.87 12.85; Si46 5.76 2.67 13.15; Si49 5.76 3.47 15.47; Si51 9.67 4.11 14.86; Si58 7.93 5.63 14.80; H81 7.76 6.43 16.04; F84 7.05 2.65 15.98; F85 4.48 2.66 16.00; H86 4.81 4.79 14.58; F87 5.77 4.60 16.63; H88 6.71 4.79 14.58"}, "run_times": ["search for the lowest product with the learned potential PET-MAD and D3(BJ), 2 runs (86 to 88 atoms): 214 to 248 s each on 16 vCPUs (AMD EPYC).", "relaxations with the learned potential PET-MAD and D3(BJ) (86 atoms): 125 s on 8 vCPUs (AMD EPYC).", "search for the step's paths with the learned potential PET-MAD and D3(BJ) (88 atoms): 1,090 s on 16 vCPUs (AMD EPYC).", "starts for a second search with the learned potential PET-MAD and D3(BJ) (88 atoms): 282 s on 8 vCPUs (AMD EPYC).", "searches for saddles and their ends with a learned potential, and not DFT (88 atoms): 41 s on one shared H100.", "single points on a second search's paths with the learned potential PET-MAD and D3(BJ) (88 atoms): 52 s on 4 vCPUs (AMD EPYC).", "first guesses at the step's saddles with the learned potential PET-MAD and D3(BJ) (88 atoms): 208 s on 16 vCPUs (AMD EPYC).", "relaxations with a learned potential, and not DFT (88 atoms): 48 s on one shared H100.", "checks of the proposed structures with the learned potential PET-MAD and D3(BJ) (88 atoms): 25 s on 8 vCPUs (AMD EPYC).", "single points of a molecule or a capped cluster in HSE06-D3(BJ), ωB97M-V, r²SCAN+rVV10, in a triple-zeta basis, in PySCF, 5 runs (2 to 24 atoms): 10 to 191 s each on 8 vCPUs (AMD EPYC, Intel Xeon).", "CCSD(T) of a molecule or a capped cluster in a triple-zeta basis, with MP2 in a quadruple-zeta one, in PySCF, 4 runs (22 to 24 atoms): 997 to 2,057 s each on 16 vCPUs (AMD EPYC).", "CCSD(T) of a molecule or a capped cluster in a triple-zeta basis, with MP2 in a quadruple-zeta one, in PySCF (2 atoms): 10 s on 8 vCPUs (AMD EPYC)."]}